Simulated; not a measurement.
{"material": "amorphous In₅₃Ga₂₁Zn₁₆Sn₁₀ oxide", "nominal_atomic_percent": {"Ga": 8.5, "In": 21.46, "O": 59.51, "Sn": 4.05, "Zn": 6.48}, "how_its_cells_were_made": "The learned potential PET-MAD-S 1.6 cooled 6 melts of about 100 atoms (starting temperature 3000 to 3600 K) at 66 to 200 K/ps, with its pressure corrected to DFT's, to 45% of their starting temperature, and then to 300 K in a few ps. VASP, in r²SCAN+rVV10 without spin, then relaxed each glass's atoms and volume at 0 K. Springs kept the hot anions from pairing. So fast a quench leaves more disorder than a real glass has, and the composition may really crystallise or unmix.", "cell": "Number 2 of 6. One cell's values scatter about the glass's.", "atoms_in_the_cell": {"Ga": 8, "In": 22, "O": 60, "Sn": 4, "Zn": 7}, "structure": {"method": "A learned potential's quench, last relaxed in r²SCAN+rVV10 by our DFT code.", "cubic_cell_side_angstrom": 10.871, "positions_angstrom": {"Ga": [[7.58, 4.68, 4.33], [2.7, 2.78, 6.62], [8.15, 7.84, 4.15], [4.56, 5.63, 9.63], [9.5, 2.58, 3.65], [0.39, 0.46, 3.74], [0.48, 6.97, 4.33], [2.85, 0.51, 8.93]], "In": [[9.88, 7.38, 7.38], [5.68, 0.29, 10.73], [1.78, 6.04, 7.22], [3.91, 3.17, 0.56], [5.5, 0.79, 6.8], [8.81, 10.24, 1.32], [5.87, 5.89, 2.01], [0.35, 3.8, 1.66], [4.1, 8.48, 8.21], [7.6, 2.94, 1.31], [4.75, 6.22, 5.59], [1.36, 5.94, 10.37], [2.33, 9.11, 5.56], [5.39, 9.07, 3.2], [3.55, 8.81, 0.5], [7.69, 7.94, 10.24], [0.64, 9.4, 9.21], [2.74, 6.22, 2.49], [4.94, 3.39, 4.19], [9.2, 6.43, 1.66], [6.69, 8.58, 6.63], [7.72, 0.43, 4.4]], "O": [[9.86, 7.44, 3.38], [5.83, 1.42, 4.78], [6.61, 1.08, 8.63], [7.62, 6.25, 3.32], [1.17, 10.79, 5.33], [9.22, 4.0, 2.37], [3.96, 10.02, 4.44], [4.2, 2.42, 2.46], [4.56, 10.46, 1.77], [2.8, 5.36, 9.0], [8.94, 3.69, 5.06], [1.59, 9.78, 0.16], [9.19, 0.26, 10.14], [0.48, 2.49, 3.38], [9.46, 8.3, 0.56], [3.24, 7.4, 6.46], [2.93, 4.57, 6.15], [6.96, 9.68, 0.52], [8.41, 7.62, 5.93], [0.65, 7.73, 5.98], [1.92, 0.33, 2.62], [10.68, 5.44, 6.64], [10.77, 3.77, 8.88], [0.19, 2.01, 0.61], [7.23, 9.14, 8.63], [8.15, 4.0, 7.79], [2.19, 4.51, 1.08], [9.68, 1.03, 4.74], [0.83, 2.72, 6.32], [8.28, 1.35, 2.5], [7.56, 9.45, 3.36], [3.17, 2.3, 4.83], [7.38, 6.25, 0.59], [4.16, 10.16, 9.73], [2.34, 9.69, 7.91], [3.68, 1.62, 7.62], [3.06, 1.57, 10.51], [7.51, 10.63, 6.36], [1.93, 7.36, 0.93], [5.67, 4.46, 8.83], [5.68, 6.88, 7.42], [10.42, 5.36, 0.35], [5.98, 7.79, 4.73], [9.51, 1.56, 7.7], [4.56, 7.59, 1.99], [1.87, 8.01, 3.56], [5.93, 2.31, 0.18], [10.45, 10.16, 2.54], [0.71, 7.27, 8.81], [0.94, 0.79, 8.82], [4.68, 5.06, 0.53], [9.96, 9.56, 7.83], [4.49, 7.47, 9.94], [4.3, 5.4, 3.62], [1.06, 5.33, 3.61], [8.55, 3.11, 10.34], [6.15, 4.6, 5.52], [6.58, 3.92, 2.88], [8.53, 6.55, 8.82], [4.95, 9.72, 6.85]], "Sn": [[8.33, 10.78, 8.27], [10.27, 1.97, 9.68], [9.91, 3.61, 6.97], [3.66, 0.77, 3.37]], "Zn": [[1.49, 3.7, 4.59], [6.97, 5.49, 7.74], [0.82, 8.83, 1.89], [1.66, 0.78, 0.76], [9.18, 4.89, 9.62], [0.22, 0.66, 6.8], [6.86, 2.98, 9.16]]}}, "density": {"method": "The volume that VASP's r²SCAN+rVV10 gave after the learned potential's quench.", "known_error": "It was 4% from the measured density (root mean square) in 45 oxide glasses and dense films.", "g_per_cm3": 6.43}, "thermal_conductivity": {"method": "Calculated by the harmonic theory of Allen and Feldman, in r²SCAN+rVV10 without spin, by our plane-wave PAW DFT code. That relaxed the cell's atoms again at its volume, to 0.003 eV/Å, and found its force constants by perturbation theory, at 500 eV and Γ. They were interpolated to 4×4×4 wavevectors, with the long-ranged forces of the Born charges. A mode's diffusivity sums its couplings to the others by the heat flux, and we gave that sum's delta function a Gaussian's standard deviation of 0.99 meV, which is four spacings of the lower half of the modes. The modes have Bose–Einstein statistics, and the structure is frozen at every temperature. Anharmonicity, the long free paths of sound waves, any electrons' heat and a film's interfaces are left out.", "known_error": "It usually reads low, and it failed its check on films. For about 55 bulk oxide glasses at room temperature, it gave a median 0.8 of the measured value, and 0.65 to 1.1 for eight in ten. About a quarter of those were measured as diffusivities, which we multiplied by our own heat capacities. For 19 oxide and nitride films the median was 0.8 too, but that range was 0.5 to 1.6, and it predicted the changes between one laboratory's films no better than assuming none. In–Zn and In–Ga–Zn oxides read 0.45 to 0.75, and no oxide of Hf or Zr could be checked. Other temperatures are nearly unchecked, and the cold values can be much lower still, as Si₃N₄'s was at 100 K.", "at_300_k_w_per_m_k": 0.797, "along_x_y_and_z_at_300_k_w_per_m_k": [0.792, 0.805, 0.795], "by_temperature_w_per_m_k": {"100 K": 0.456, "150 K": 0.595, "200 K": 0.69, "250 K": 0.754, "300 K": 0.797, "400 K": 0.85, "500 K": 0.878, "600 K": 0.895}}, "dielectric_response": {"method": "Perturbation theory in r²SCAN+rVV10 by our DFT code, on a shifted 2×2×2 mesh, with the ions' part from the harmonic modes at Γ. One soft mode can dominate that part in a cell.", "known_error": "These weren't themselves checked against measurements. In 356 oxide cells both constants were a median 2% above those of a method in VASP, whose static constant erred by about 25% against measured oxides. That one was 1.6 to 1.8 times too high for five of nine films with much La or Zr, and only 0.4 to 0.6 of the four highest measured constants, those of Nb₂O₅, SrTa₂O₆, LaLuO₃ and a bismuth borate.", "electronic_dielectric_constant": 4.28, "static_dielectric_constant": 15.9, "mean_born_charges_e": {"Ga": 2.95, "In": 3.24, "O": -2.11, "Sn": 4.04, "Zn": 2.21}}, "notes_on_the_results": {"remarks": ["1 of the 6 melts showed Bragg peaks at first, and ended amorphous only when cooled again, faster."]}, "run_times": ["r²SCAN+rVV10 relaxation, perturbation theory with a field and Allen–Feldman sums in our DFT code (101 atoms): 677 s on 16 vCPUs (AMD EPYC)."]}